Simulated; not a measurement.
{"title": "The residual resistivity of Ir (fcc) with Si on sites of Ir, 12.0 for each 100 of all its sites", "composition, at.%": {"Ir": 88.0, "Si": 12.0}, "the perfect crystal": "Ir (fcc), Fm-3m (225)", "series": ["The residual resistivity of Ir (fcc) with Si on sites of Ir", "The residual resistivity of Ir (fcc) with defects, about 12 for each 100 of all the crystal's sites", "The residual resistivity of metals with Si on sites of the host, about 12 for each 100 of all the crystal's sites"], "method": "The Kubo–Greenwood formula, summed by our own script on the levels and velocities of plane-wave PAW DFT in VASP 6.6.1, in r²SCAN, PBEsol and LDA, all on structures that PBEsol relaxed at 400 eV on 2×2×2 k-points. Each method has one self-consistent run on each cell, on 8 other inequivalent k-points, at 400 eV, with a Gaussian smearing of 0.1 eV and the PBE PAW datasets Si and Ir. The runs have no spin, and no moments were tried. A periodic cell conducts perfectly by itself, so each one's conductivity, as a mean over directions, was summed with an added scattering rate η of 0.1 to 0.5 eV (a Lorentzian's half width), and fitted to 1/(ρ + aη) + cη. The result is the cells' mean ρ, and the extrapolation is our own. The atoms are at rest, so it leaves out phonons, as well as grain boundaries, surfaces, spin–orbit coupling and localisation beyond the cell.", "structures found by": "Three supercells of different shapes each had 208 Ir sites. In each, 25 random Ir atoms were replaced by Si. Each cell was shaken and relaxed on the learned potential PET-MAD, and PBEsol then relaxed its atoms and its cell. The disorder is frozen in, and wasn't annealed. We didn't calculate whether the crystal would hold so much, or would hold it in this form, so a real film may instead have other defects, clusters or a second phase.", "our tests": "We compared about 680 of our results with about 3 defects for each 100 sites, in PBEsol, with the dilute limit by another method and program, which they needn't match exactly. In hosts with ample carriers, about 530 defects with no spin gave a median of 0.99 times that limit, with four fifths between 0.78 and 1.22 times, and all between 0.3 and 2.5. Another 70 weak scatterers, whose limit is under 5 µΩ·cm, gave 0.8 to 2.3 times, and 34 that were run with spin 0.2 to 1.9. In semimetals and other hosts with few carriers, 46 gave 0.1 to 3.3 times. That leaves out the cases that we call unresolved and ten whose guests lay in another place, and no larger amount was compared. The functionals share these errors, so their spread is no bound on them.", "lab check": "This method narrowly passed its lab check on crystals. r²SCAN (or PBEsol, for three with moments) was off by a factor of 1.32 on average, where our limit for passing is 1.35, against the measured residual resistivities of 21 crystals with 2 to 26% of vacancies or solutes. It gave 0.6 to 1.3 times the measured value, but 3.5 times for one nitride whose perfect crystal is unstable. It put in the right order all ten pairs that differ only in amount, and whose measured values differ by over 20%. None had interstitials or exchanged atoms, and none was of NiAl, TiN, Ru, Mo, Rh or Ir.", "results": {"r²SCAN": {"the residual resistivity, in µΩ·cm": 59.0, "the same from each cell alone, µΩ·cm": [59.4, 59.5, 58.2], "the same from η of 0.2 to 0.6 eV, µΩ·cm": 59.4, "the same for the perfect crystal, which should give zero, µΩ·cm": 0.1, "states at the Fermi level, per eV and atom": 0.77, "the perfect crystal's states there": 0.81}, "PBEsol": {"the residual resistivity, in µΩ·cm": 57.2, "the same from each cell alone, µΩ·cm": [57.8, 57.9, 55.9], "the same from η of 0.2 to 0.6 eV, µΩ·cm": 57.6, "the same for the perfect crystal, which should give zero, µΩ·cm": 0.1, "states at the Fermi level, per eV and atom": 0.83, "the perfect crystal's states there": 0.84}, "LDA": {"the residual resistivity, in µΩ·cm": 56.5, "the same from each cell alone, µΩ·cm": [57.1, 57.2, 55.2], "the same from η of 0.2 to 0.6 eV, µΩ·cm": 56.9, "the same for the perfect crystal, which should give zero, µΩ·cm": 0.1, "states at the Fermi level, per eV and atom": 0.83, "the perfect crystal's states there": 0.84}}, "the methods' range, as % of their mean": 4, "the resistivity over the number of defects for each 100 of all the sites, µΩ·cm": {"r²SCAN": 4.9, "PBEsol": 4.8, "LDA": 4.7}, "the relaxed cells, in PBEsol": {"density, g/cm³": 20.5, "the perfect crystal's density, g/cm³": 22.6, "swelling over the perfect crystal with as many sites, % by volume (unsure by 0.5 points or more)": -1.1, "the largest principal strain of any cell against the perfect crystal, at equal volumes, % (unsure by up to 2 points)": 0.7, "rms move of the atoms from their sites, Å": 0.12, "shortest and typical distance from an atom of the first element to the nearest of the second, Å": {"Si–Si": [2.71, 2.94], "Si–Ir": [2.4, 2.51], "Ir–Ir": [2.58, 2.66]}}, "the first cell": {"vectors, Å": [[3.823, -9.623, 9.549], [3.795, -7.682, -11.431], [13.304, 5.755, 0.012]], "atoms, Å": [["Si", 15.22, -13.52, -2.03], ["Si", 18.95, -9.69, -1.89], ["Si", 15.27, -11.31, 0.03], ["Si", 7.69, -5.83, -9.48], ["Si", 5.69, -9.61, -7.82], ["Si", 11.37, -3.97, -7.45], ["Si", 5.73, -11.62, -5.59], ["Si", 15.2, -5.77, -1.88], ["Si", 9.45, -13.35, 0.06], ["Si", 5.68, -7.68, -5.78], ["Si", 7.66, -9.63, -1.86], ["Si", 13.39, -9.64, 3.8], ["Si", 5.69, -5.81, -3.82], ["Si", 9.6, -3.96, -1.95], ["Si", 17.12, -3.84, 5.77], ["Si", 1.93, -3.91, -5.78], ["Si", 5.63, -3.84, -1.84], ["Si", 7.5, -1.86, -1.99], ["Si", 9.56, 0.05, -1.97], ["Si", 3.84, -7.62, 0.03], ["Si", 9.57, -1.96, 0.18], ["Si", 9.44, -7.78, 5.72], ["Si", 11.4, -5.79, 5.78], ["Si", 13.39, -3.77, 5.75], ["Si", 11.39, 3.78, 0.01], ["Ir", 17.11, -3.85, -9.5], ["Ir", 17.09, -5.8, -7.63], ["Ir", 17.13, -7.66, -5.67], ["Ir", 11.54, -3.92, 7.4], ["Ir", 17.16, -9.63, -3.71], ["Ir", 19.02, -7.71, -3.74], ["Ir", 16.9, -11.6, -1.88], ["Ir", 11.39, -5.96, -9.56], ["Ir", 12.88, -3.78, -9.44], ["Ir", 15.07, -2.12, -9.66], ["Ir", 9.46, -9.6, -7.59], ["Ir", 11.36, -7.7, -7.63], ["Ir", 13.29, -5.76, -7.62], ["Ir", 15.23, -3.84, -7.58], ["Ir", 9.5, -11.54, -5.67], ["Ir", 11.39, -9.59, -5.72], ["Ir", 13.31, -7.67, -5.71], ["Ir", 15.23, -5.78, -5.71], ["Ir", 17.44, -3.87, -5.84], ["Ir", 9.57, -13.46, -3.71], ["Ir", 11.41, -11.49, -3.78], ["Ir", 13.34, -9.61, -3.8], ["Ir", 15.21, -7.66, -3.79], ["Ir", 17.15, -5.75, -3.81], ["Ir", 9.47, -15.41, -1.9], ["Ir", 11.39, -13.6, -1.59], ["Ir", 13.3, -11.48, -1.88], ["Ir", 15.21, -9.57, -1.88], ["Ir", 17.08, -7.64, -1.88], ["Ir", 17.21, -9.63, -0.02], ["Ir", 19.03, -7.68, 0.03], ["Ir", 5.67, -7.66, -9.58], ["Ir", 9.96, -3.67, -9.53], ["Ir", 7.43, -7.79, -7.52], ["Ir", 9.51, -5.73, -7.67], ["Ir", 13.32, -1.91, -7.62], ["Ir", 15.2, 0.0, -7.57], ["Ir", 7.55, -9.7, -5.68], ["Ir", 9.46, -7.69, -5.71], ["Ir", 11.4, -5.8, -5.68], ["Ir", 13.32, -3.86, -5.72], ["Ir", 15.23, -1.91, -5.69], ["Ir", 7.63, -11.55, -3.77], ["Ir", 9.45, -9.58, -3.77], ["Ir", 11.39, -7.69, -3.78], ["Ir", 13.32, -5.76, -3.79], ["Ir", 15.24, -3.87, -3.8], ["Ir", 7.65, -13.45, -1.83], ["Ir", 9.56, -11.54, -1.87], ["Ir", 11.38, -9.59, -1.89], ["Ir", 13.34, -7.68, -1.88], ["Ir", 17.09, -3.88, -1.88], ["Ir", 7.52, -15.45, -0.03], ["Ir", 11.47, -11.51, 0.03], ["Ir", 13.32, -9.61, 0.05], ["Ir", 15.2, -7.7, 0.04], ["Ir", 17.08, -5.78, 0.04], ["Ir", 13.31, -11.5, 1.98], ["Ir", 15.23, -9.63, 1.95], ["Ir", 17.15, -7.7, 1.95], ["Ir", 3.79, -7.66, -7.65], ["Ir", 5.77, -5.65, -7.85], ["Ir", 7.67, -3.81, -7.64], ["Ir", 7.57, -5.73, -5.78], ["Ir", 9.53, -3.83, -5.71], ["Ir", 11.42, -1.94, -5.71], ["Ir", 13.31, -0.02, -5.71], ["Ir", 5.77, -9.63, -3.67], ["Ir", 7.47, -7.61, -3.92], ["Ir", 9.44, -5.74, -3.79], ["Ir", 11.39, -3.82, -3.79], ["Ir", 13.31, -1.94, -3.79], ["Ir", 15.25, -0.01, -3.82], ["Ir", 5.72, -11.53, -1.85], ["Ir", 9.48, -7.71, -1.89], ["Ir", 11.4, -5.75, -1.89], ["Ir", 13.36, -3.9, -1.88], ["Ir", 15.25, -1.95, -1.87], ["Ir", 7.61, -11.52, 0.02], ["Ir", 9.51, -9.63, 0.05], ["Ir", 11.41, -7.68, 0.04], ["Ir", 13.34, -5.79, 0.03], ["Ir", 15.22, -3.82, 0.06], ["Ir", 7.59, -13.48, 1.96], ["Ir", 9.53, -11.56, 1.89], ["Ir", 11.44, -9.62, 1.98], ["Ir", 13.32, -7.7, 1.96], ["Ir", 15.21, -5.8, 1.96], ["Ir", 17.1, -3.84, 1.95], ["Ir", 15.21, -7.72, 3.87], ["Ir", 17.12, -5.79, 3.86], ["Ir", 4.0, -5.83, -5.69], ["Ir", 5.71, -3.81, -5.78], ["Ir", 7.62, -1.94, -5.67], ["Ir", 3.87, -7.74, -3.82], ["Ir", 7.34, -3.94, -3.71], ["Ir", 9.35, -2.09, -3.59], ["Ir", 11.35, -0.08, -3.8], ["Ir", 13.36, 1.9, -3.84], ["Ir", 5.68, -7.74, -1.82], ["Ir", 7.58, -5.86, -1.89], ["Ir", 11.17, -1.91, -1.72], ["Ir", 13.34, -0.04, -1.9], ["Ir", 5.67, -9.61, 0.06], ["Ir", 7.61, -7.72, 0.02], ["Ir", 9.51, -5.78, 0.03], ["Ir", 11.48, -3.89, 0.05], ["Ir", 13.31, -1.94, 0.0], ["Ir", 15.27, -0.07, -0.01], ["Ir", 5.71, -11.54, 1.95], ["Ir", 7.63, -9.61, 1.94], ["Ir", 9.52, -7.69, 1.97], ["Ir", 11.39, -5.77, 1.98], ["Ir", 13.32, -3.88, 1.98], ["Ir", 15.22, -1.93, 1.95], ["Ir", 7.58, -11.52, 3.82], ["Ir", 9.52, -9.57, 3.88], ["Ir", 11.44, -7.71, 3.85], ["Ir", 13.23, -5.68, 4.03], ["Ir", 15.24, -3.86, 3.87], ["Ir", 13.34, -7.72, 5.78], ["Ir", 15.25, -5.85, 5.76], ["Ir", 3.71, -3.8, -3.93], ["Ir", 5.71, -1.88, -3.81], ["Ir", 7.73, -0.02, -3.89], ["Ir", 3.97, -5.66, -2.04], ["Ir", 11.41, 1.84, -1.91], ["Ir", 13.27, 3.81, -1.86], ["Ir", 5.73, -5.78, 0.01], ["Ir", 7.78, -3.69, -0.31], ["Ir", 11.47, 0.01, 0.05], ["Ir", 13.31, 1.91, 0.02], ["Ir", 5.68, -7.69, 1.92], ["Ir", 7.61, -5.76, 1.92], ["Ir", 9.48, -3.82, 1.87], ["Ir", 11.43, -1.93, 1.91], ["Ir", 13.33, 0.01, 1.92], ["Ir", 5.68, -9.62, 3.84], ["Ir", 7.6, -7.67, 3.85], ["Ir", 9.6, -5.85, 4.01], ["Ir", 11.36, -3.82, 3.8], ["Ir", 13.32, -1.97, 3.9], ["Ir", 15.21, 0.0, 3.86], ["Ir", 5.68, -11.51, 5.75], ["Ir", 7.61, -9.61, 5.75], ["Ir", 15.23, -1.88, 5.76], ["Ir", 11.3, -7.63, 7.48], ["Ir", 13.42, -5.84, 7.77], ["Ir", 15.24, -3.88, 7.49], ["Ir", 1.92, -3.88, -1.91], ["Ir", 3.83, -1.95, -1.92], ["Ir", 5.7, 0.02, -1.91], ["Ir", 3.81, -3.86, 0.01], ["Ir", 5.75, -1.94, -0.04], ["Ir", 7.84, -0.16, -0.24], ["Ir", 9.5, 1.9, 0.03], ["Ir", 3.81, -5.76, 1.92], ["Ir", 5.71, -3.84, 1.9], ["Ir", 7.58, -1.93, 1.88], ["Ir", 9.53, -0.01, 1.89], ["Ir", 11.38, 1.99, 1.89], ["Ir", 3.82, -7.68, 3.85], ["Ir", 5.72, -5.77, 3.83], ["Ir", 7.61, -3.87, 3.79], ["Ir", 9.49, -1.92, 3.81], ["Ir", 11.43, -0.03, 3.81], ["Ir", 5.71, -7.7, 5.76], ["Ir", 7.6, -5.74, 5.76], ["Ir", 9.49, -3.83, 5.74], ["Ir", 11.4, -1.91, 5.71], ["Ir", 5.66, -9.63, 7.62], ["Ir", 7.65, -7.68, 7.65], ["Ir", 9.49, -5.71, 7.72], ["Ir", 1.91, -1.93, -0.01], ["Ir", 3.81, 0.0, -0.01], ["Ir", 5.73, 1.95, 0.01], ["Ir", 1.91, -3.86, 1.93], ["Ir", 3.79, -1.93, 1.91], ["Ir", 5.64, 0.0, 1.9], ["Ir", 3.77, -3.83, 3.84], ["Ir", 3.84, -5.76, 5.76], ["Ir", 3.79, -7.7, 7.67], ["Ir", 17.07, -3.89, 9.53]]}, "run_times": ["relaxations with the learned potential PET-MAD, and not DFT, 4 runs (208 atoms): 32 to 76 s each on 4 vCPUs (AMD EPYC).", "PBEsol relaxation, in VASP, 6 runs (208 atoms): 1,807 to 10,589 s each on 32 vCPUs (AMD EPYC).", "r²SCAN single point with optical matrix elements, in VASP, 6 runs (208 atoms): 3,081 to 7,839 s each on 32 vCPUs (AMD EPYC, Intel Xeon).", "PBEsol single point with optical matrix elements, in VASP, 6 runs (208 atoms): 2,370 to 5,363 s each on 32 vCPUs (AMD EPYC).", "LDA single point with optical matrix elements, in VASP, 6 runs (208 atoms): 1,721 to 7,842 s each on 32 vCPUs (AMD EPYC, Intel Xeon)."]}